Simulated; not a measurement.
{"material": "Fm-3m Fe₃Al(111) on Cmcm YGe₃(001)", "family": "joints between two conductors", "design": {"substrate": "YGe3", "film": "Fe3Al", "fit": 1}, "method": "One abrupt interface between two stoichiometric slabs in vacuum, at 0 K, with the film strained to the substrate. Indices are on the axes of each space group's standard setting. Each crystal was relaxed beforehand in r²SCAN+rVV10 in VASP. The learned potential PET-MAD ranked its faces and endings, and with D3 chose the arrangement, and but for magnetic metals and some other magnets set the film's thinning and inner displacements and each slab's far face, which DFT holds as they are. r²SCAN+rVV10 in our DFT code (PAW, 480 eV, dipole correction) relaxed up to 6 Å on each side of the interface, and the same atoms of each slab alone, for up to three pairs of endings. The values are those of the pair with the highest work of separation less the cost of its two cuts, which is the potential's less what the bare slabs gain in DFT.", "check_against_measurements": {"summary": "The works were compared with published values for 30 pairs. The 6 pairs of solid elements, whose values rest on estimated surface energies, were 0.27 J/m² off (root mean square), but the 24 of a metal on a carbide, nitride or boride, mostly measured as liquid drops and then raised by 28% (the median by which the solid metals' calculated surface energies exceed their liquids' measured surface tensions), were 1.3 J/m² too high on average, and their differences hardly beat predicting none (1.15 against 1.26 J/m²). The work functions of 41 faces, nearly all of elements, were 0.31 eV off, and 0.11 eV too low on average. Works between other compounds, and the distance, are unchecked. About a fifth of the library was added after this comparison: most of its magnets, ordered alloys and semimetals, every crystal of over 24 atoms, and those with Pr, Nd or a noble gas.", "properties": {"work of separation": {"bar": "missed, with an error in a change of 1.18 J/m², against a bar of 0.45 and 1.44 for predicting no change", "least_change_taken_as_resolved": "1.45 J/m²"}, "contact potential": {"bar": "missed, with an error in a change of 0.41 eV, against a bar of 0.30 and 0.82 for predicting no change", "least_change_taken_as_resolved": "0.45 eV"}}}, "warnings": ["r²SCAN often makes a magnetic metal's moments too large, as it may Fe₃Al's.", "Nothing tests how far the two crystals would react in time, or whether this interface could be grown. Other faces, endings or oxygen contents can give very different values."], "substrate": {"formula": "YGe3", "space_group": "Cmcm", "lattice_lengths_A": [3.998, 21.045, 3.886], "face": "(001)", "cells_in_the_ending": 1, "outer_planes_before_relaxing": "YGe₃, YGe₃ at 1.9 Å", "on_the_relaxed_bare_face": "each element's outermost atom lies at a depth of 0.0 Å for Ge and 0.1 Å for Y", "bare_work_function_eV": 4.1}, "film": {"formula": "Fe3Al", "space_group": "Fm-3m", "lattice_lengths_A": [5.755, 5.755, 5.755], "face": "(111)", "cells_in_the_ending": 1, "outer_planes_before_relaxing": "Fe, Fe at 0.8 Å, Fe at 1.7 Å, Al at 2.5 Å", "on_the_relaxed_bare_face": "each element's outermost atom lies at a depth of 0.0 Å for Fe and 2.5 Å for Al", "note": "The lattice lengths are the unstrained crystal's, and the bare levels the strained film's.", "bare_work_function_eV": 3.78}, "fit": "3 cells of Fe₃Al(111) on 1 of YGe₃(001), with [10-1] along [100], in 42.1 Å² and 72 atoms; the film is strained by −0.5% and −1.7% in the plane and +1.2% along its normal", "values": {"work_of_separation_J_per_m2": 3.2, "shortest_distance_across_A": 2.39, "contact_potential_eV": -0.31}, "standard_errors": {}, "definitions": {"work_of_separation_J_per_m2": "The energy to part the interface into two relaxed slabs, with the film still strained.", "shortest_distance_across_A": "The shortest distance between an atom of the substrate and one of the film.", "contact_potential_eV": "The film's work function less the substrate's, on the bare faces that join."}, "search": ["the learned potential PET-MAD, with D3's dispersion, relaxed 48 placings of 3 pairs of endings, and has a work of separation of 4.19 J/m² for this one", "YGe₃ ends, before relaxing and in one cell of its face, in YGe₃, YGe₃ at 1.9 Å", "Fe₃Al ends, before relaxing and in one cell of its face, in Fe, Fe at 0.8 Å, Fe at 1.7 Å, Al at 2.5 Å", "the potential has no spin, and was given Cr in place of Fe", "in the search, magnetic Fe₃Al kept its bulk's structure throughout"], "other_endings": ["in the same DFT with Fe₃Al ending in Fe, Fe at 0.8 Å, Al at 1.7 Å, Fe at 2.5 Å, which ranks 0.27 J/m² behind: contact potential −0.26 eV and work of separation 3.39 J/m², with a bare work function of 3.83 eV for Fe₃Al and Fe–Ge nearest across (its joined cell's furthest atom, of Ge, moved 0.62 Å)", "in the same DFT with Fe₃Al ending in Al, Fe at 0.8 Å, Fe at 1.7 Å, Fe at 2.5 Å, which ranks 0.75 J/m² behind: contact potential +0.37 eV and work of separation 2.72 J/m², with a bare work function of 4.47 eV for Fe₃Al and Fe–Ge nearest across (its joined cell's furthest atom, of Ge, moved 0.67 Å)"], "bonding": "shortest distance across 2.39 Å (Fe–Ge, the film's atom first); contacts within 1.17 times their covalent radii and 0.7 Å of both atoms' shortest: Fe–Ge 42.8 per nm² at 2.39–2.90 Å, Fe–Y 7.1 per nm² at 2.86–2.93 Å", "magnetism": ["bulk Fe₃Al is ferromagnetic, with 2.6 µB on Fe and 7.3 µB for each formula unit, which came lowest from 10 collinear starts in VASP's r²SCAN before it was relaxed, by 131 meV for each magnetic atom; longer and non-collinear orders weren't tried, and the real crystal's may differ", "in our DFT code's spheres, which differ from VASP's, its magnetic atoms nearest the interface have 2.2 to 2.9 µB on Fe, against 3.2 µB on Fe at the bare face; inside the slab they have 2.6 µB on Fe", "with spins started as in the bulk, the joined cell has 87.2 µB, and its parts 89.9"], "moments_of_the_structures_atoms_bohr_magnetons": [0.0, 0.0, 0.0, -0.0, -0.0, 0.0, 0.01, 0.0, 0.01, 0.0, -0.0, -0.01, -0.01, 0.0, 0.0, 0.0, -0.04, -0.02, -0.0, 0.0, -0.08, -0.05, -0.05, -0.05, -0.14, 2.58, 2.68, 2.59, -0.11, 2.56, 2.64, 2.56, -0.1, 2.65, 2.59, 2.55, -0.1, 2.43, 2.54, 2.86, -0.14, 2.58, 2.68, 2.59, -0.11, 2.57, 2.63, 2.56, -0.11, 2.6, 2.57, 2.61, -0.1, 2.48, 2.81, 2.15, -0.14, 2.57, 2.68, 2.59, -0.11, 2.55, 2.62, 2.58, -0.11, 2.53, 2.61, 2.48, -0.1, 2.77, 2.6, 2.53], "structure": {"cell_A": [[3.998, 0.0, 0.0], [1.999, 10.523, 0.0], [0.0, 0.0, 38.4]], "symbols": "Y Ge Ge Ge Y Ge Ge Ge Y Ge Ge Ge Y Ge Ge Ge Y Ge Ge Ge Y Ge Ge Ge Al Fe Fe Fe Al Fe Fe Fe Al Fe Fe Fe Al Fe Fe Fe Al Fe Fe Fe Al Fe Fe Fe Al Fe Fe Fe Al Fe Fe Fe Al Fe Fe Fe Al Fe Fe Fe Al Fe Fe Fe Al Fe Fe Fe", "substrate_atoms": 24, "positions_from_the_learned_potential_A": [[2.0, 8.86, 7.32], [2.0, 0.54, 7.14], [4.01, 6.67, 7.42], [4.0, 4.26, 7.57], [4.0, 1.76, 9.15], [4.0, 9.81, 9.27], [2.0, 4.0, 9.3], [2.01, 6.47, 9.15], [2.0, 8.76, 11.22], [2.0, 0.79, 11.23], [4.0, 6.52, 11.37], [4.01, 4.05, 11.28], [4.0, 1.78, 13.15], [4.0, 9.63, 13.13], [2.01, 4.08, 13.14], [1.99, 6.54, 13.16], [2.0, 8.83, 15.31], [2.0, 0.58, 15.02], [4.0, 6.65, 16.08], [3.98, 4.31, 15.29], [4.0, 1.73, 16.69], [4.0, 10.25, 17.76], [1.99, 3.96, 17.04], [2.01, 6.93, 17.8], [4.01, 5.64, 31.26], [2.01, 6.81, 30.42], [2.01, 4.47, 29.58], [4.01, 5.64, 28.74], [2.01, 6.81, 27.9], [2.01, 4.47, 27.06], [4.01, 5.64, 26.22], [2.01, 6.81, 25.38], [2.01, 4.47, 24.53], [4.01, 5.64, 23.69], [2.01, 6.81, 22.85], [2.01, 4.47, 22.01], [4.01, 5.64, 21.17], [2.01, 6.81, 20.33], [2.01, 4.47, 19.49], [4.01, 5.64, 18.65], [2.01, 9.15, 31.26], [4.01, 10.32, 30.42], [4.01, 7.98, 29.58], [2.01, 9.15, 28.74], [4.01, 10.32, 27.9], [4.01, 7.98, 27.06], [2.01, 9.15, 26.22], [4.01, 10.32, 25.38], [4.01, 7.98, 24.53], [2.01, 9.15, 23.69], [4.01, 10.32, 22.85], [4.01, 7.98, 22.01], [2.01, 9.15, 21.17], [4.01, 10.32, 20.33], [4.01, 7.98, 19.49], [2.01, 9.15, 18.65], [2.01, 2.13, 31.26], [4.01, 3.3, 30.42], [4.01, 0.97, 29.58], [2.01, 2.13, 28.74], [4.01, 3.3, 27.9], [4.01, 0.97, 27.06], [2.01, 2.13, 26.22], [4.01, 3.3, 25.38], [4.01, 0.97, 24.53], [2.01, 2.13, 23.69], [4.01, 3.3, 22.85], [4.01, 0.97, 22.01], [2.01, 2.13, 21.17], [4.01, 3.3, 20.33], [4.01, 0.97, 19.49], [2.01, 2.13, 18.65]], "relaxed_positions_A": [[2.0, 8.86, 7.32], [2.0, 0.54, 7.14], [4.01, 6.67, 7.42], [4.0, 4.26, 7.57], [4.0, 1.76, 9.15], [4.0, 9.81, 9.27], [2.0, 4.0, 9.3], [2.01, 6.47, 9.15], [2.0, 8.76, 11.22], [2.0, 0.79, 11.23], [4.0, 6.52, 11.37], [4.01, 4.05, 11.28], [4.0, 1.8, 13.18], [4.0, 9.69, 13.15], [2.0, 4.09, 13.1], [2.0, 6.54, 13.19], [2.0, 8.87, 15.28], [2.0, 0.68, 15.06], [4.0, 6.71, 15.89], [4.01, 4.31, 15.39], [4.0, 1.76, 16.83], [4.0, 10.3, 17.81], [2.01, 3.94, 17.1], [2.0, 6.99, 17.71], [4.0, 5.55, 31.21], [2.0, 6.72, 30.37], [2.0, 4.38, 29.53], [4.0, 5.55, 28.69], [2.0, 6.72, 27.85], [2.0, 4.38, 27.01], [4.0, 5.55, 26.17], [2.0, 6.72, 25.33], [2.0, 4.38, 24.49], [4.0, 5.57, 23.58], [2.0, 6.77, 22.76], [2.01, 4.46, 21.97], [4.01, 5.61, 21.01], [2.01, 6.8, 20.18], [2.0, 4.52, 19.49], [4.0, 5.45, 18.34], [2.0, 9.06, 31.21], [4.0, 10.23, 30.37], [4.0, 7.89, 29.53], [2.0, 9.06, 28.69], [4.0, 10.23, 27.85], [4.0, 7.89, 27.01], [2.0, 9.06, 26.17], [4.0, 10.23, 25.33], [4.0, 7.89, 24.49], [2.0, 9.07, 23.63], [4.0, 10.26, 22.84], [4.0, 7.93, 21.96], [2.01, 9.09, 21.1], [4.01, 10.29, 20.35], [4.0, 7.98, 19.41], [2.0, 9.22, 18.56], [2.0, 2.05, 31.21], [4.0, 3.21, 30.37], [4.0, 0.88, 29.53], [2.0, 2.05, 28.69], [4.0, 3.21, 27.85], [4.0, 0.88, 27.01], [2.0, 2.05, 26.17], [4.0, 3.21, 25.33], [4.0, 0.88, 24.49], [2.0, 2.07, 23.69], [4.0, 3.25, 22.81], [4.0, 0.89, 22.02], [2.01, 2.11, 21.25], [4.0, 3.22, 20.16], [4.0, 0.85, 19.62], [2.0, 2.16, 18.83]], "largest_force_eV_per_A": 0.068}, "run_times": ["structure search with the learned potential PET-MAD and D3 (72 atoms): 126 s on 16 vCPUs (AMD EPYC).", "r²SCAN+rVV10 relaxation of a slab in our DFT code, 7 runs (24 to 72 atoms): 47 to 1,851 s each on 16 vCPUs (Intel Xeon).", "r²SCAN+rVV10 single point of a slab in our DFT code, 3 runs (72 atoms): 198 to 547 s each on 60 vCPUs (AMD EPYC, Intel Xeon).", "r²SCAN+rVV10 single point of a slab in our DFT code, 4 runs (24 to 48 atoms): 63 to 443 s each on 16 vCPUs (Intel Xeon)."]}